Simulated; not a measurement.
{"formula": "Cu3WO6", "space_group": "Pa-3", "property": "band gap and magnetic moments under pressure", "method": {"name": "r²SCAN, from cells of slightly less and more volume with the shape and atoms relaxed, at 0 K", "program": "dft", "known_error": "In our tests of r²SCAN on nine mostly stiff crystals without moments, the gap's dE/d ln V was on average 1.0 eV from the measured one and its dE/dP 7 meV per GPa, though a soft crystal's error per GPa can be many times that, and those tests say nothing of a magnet's slopes."}, "notes": ["The slopes leave out spin–orbit coupling, which can change them.", "The remaining notes are on the crystal's structure and ground state.", "r²SCAN can choose the wrong magnetic order, or give one to a crystal that really has none."], "caution": "The crystal's structure or ground state is in some doubt; see the notes after the results.", "structure": {"cell": {"a": 9.777}, "sites": [["Cu", "24d", 0.0969, 0.2481, 0.8602], ["W", "8c", 0.384, 0.384, 0.384], ["O", "24d", 0.0385, 0.1951, 0.5552], ["O", "24d", 0.09, 0.7193, 0.6965]], "relaxed_in": "r²SCAN", "starting_structure": "a measured one from the Crystallography Open Database"}, "values": {"gap_slope_with_pressure_meV_per_GPa": 8.1, "gap_slope_with_log_volume_eV": -1.06, "least_direct_gap_slope_with_log_volume_eV": -1.15, "log_moment_slope_with_log_volume": 0.41, "hydrostatic_bulk_modulus_GPa": 131}, "ground_state": {"method": "r²SCAN", "program": "dft", "energy_above_hull_meV_per_atom": 32, "band_gap_eV": 1.18, "band_gap_with_spin_orbit_eV": 1.16, "magnetic_order": "antiferromagnetic"}, "notes_on_the_results": {"notes": ["With 2% less and more volume (steps of 0.02 in ln V), and the shape and atoms relaxed, in the same magnetic order, the pressure changes by +2.77 and −2.46 GPa, which is a bulk modulus of 131 GPa.", "The r²SCAN gap changes by +19 meV when squeezed and by −24 meV when stretched, so dE/d ln V is −1.06 eV and dE/dP is 8.1 meV per GPa.", "The least direct gap changes by +21 meV when squeezed and by −25 meV when stretched, so its dE/d ln V is −1.15 eV and its dE/dP is 8.8 meV per GPa.", "The integral of the spin density's size, which is 0.25 μB per atom, changes by −0.71% when squeezed and by +0.91% when stretched, so d ln m/d ln V is 0.41.", "The remaining notes are on the crystal's structure and ground state.", "Without a U, the gap in r²SCAN of a compound with moments on an open d shell can be several times too narrow."]}, "run_times": {"this_property": ["r²SCAN relaxation in a fixed cell, 3 runs (80 atoms, 54 k-points, spin-polarised): from 3.0 min (2 steps) to 5.7 min (6 steps) on 16 vCPUs (AMD EPYC), summing to 14 min.", "r²SCAN single point with band energies, 3 runs (80 atoms, 54 k-points, spin-polarised): from 3.1 min (bands at 27 k-points) to 3.4 min (bands at 28 k-points) on 16 vCPUs (AMD EPYC), summing to 9.8 min.", "Together these used 6.2 vCPU-hours."]}}